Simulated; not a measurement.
{"title": "Selective deposition: CCTBA [dicobalt hexacarbonyl tert-butylacetylene] on a layer of the inhibitor SiMe₃(NMe₂) [(dimethylamino)trimethylsilane] on amorphous SiO₂ with 4.1 OH per nm²", "layer": {"each_molecule_binds_by": "SiMe₃(NMe₂) + H* → SiC₃H₉* + C₂H₇N", "molecules_in_the_full_cell": 4, "molecules_per_nm2": 2.8, "note": "The layer is taken as given here, whether or not it would form and last at a process's temperature."}, "notation": "A star marks what is bound to the surface, and an inhibitor's group is written as its formula in square brackets.", "series": [{"series": "Selective deposition: CCTBA [dicobalt hexacarbonyl tert-butylacetylene] on a layer of SiMe₃(NMe₂) [(dimethylamino)trimethylsilane] on each surface", "what_changes": "the surface"}, {"series": "Selective deposition: each precursor on a layer of SiMe₃(NMe₂) [(dimethylamino)trimethylsilane] on amorphous SiO₂ with 4.1 OH per nm²", "what_changes": "the precursor"}, {"series": "Selective deposition: CCTBA [dicobalt hexacarbonyl tert-butylacetylene] on a layer of each inhibitor on amorphous SiO₂ with 4.1 OH per nm²", "what_changes": "the inhibitor"}], "method": {"slab": "The slab was cut from a glass that the learned potential PET-MAD-S 1.6 quenched from the melt, and that r²SCAN+rVV10 relaxed to zero stress. Its lower part is held, and the cut bonds there are capped with H or OH. That potential chose which silanols to condense, and annealed the top, and r²SCAN+rVV10 then chose among several forms. Learned potentials proposed the layer's packing. For this record DFT relaxed all but the 34 held atoms of the slab's 149 (Si₃₃C₁₂H₄₄O₆₀), in a periodic cell of 12.05 by 12.04 Å at 91° (1.45 nm²) that is 32.5 Å high. Those atoms and that height are the full layer's.", "dft": "Plane-wave PAW DFT, with a cutoff of 540 eV (around which the plane waves fade out), the Γ point alone, Gaussian smearing of 0.01 eV and a dipole correction. Each gas is one molecule in a box, at the same cutoff. Structures were converged on r²SCAN+rVV10's own forces, to 0.05 eV/Å, or at worst 0.1, unless a doubt says otherwise, by our optimiser, in which a learned potential only chooses the next point. Each energy is then a single point with a search for lower electronic states, magnetic ones included. The values in HSE06-D3(BJ), optB88-vdW, rev-vdW-DF2 and ωB97M-V are such single points on r²SCAN+rVV10's structures, and not those methods' own minima or saddles.", "search": "The structures were proposed by the potential PET-MAD (PET-MAD-S 1.6, learned from r²SCAN without spin), with D3(BJ) added. For binding, the whole precursor was dropped on the layer from up to 32 starts, and the lowest were briefly annealed with the layer. A reaction's own start counts as bound too, unless the potential's way in to it has a hump that would hinder it. A lower start behind such a hump is noted, or listed as a reaction if it binds by over 1.8 eV. Each search's energies count from the lowest, in DFT, of a few forms of the layer alone, among them any lower one that it had itself made. These reactions were searched, unless a note says otherwise: the sort that is fastest on the clean face and up to two others, at the roomiest places that the layer leaves, and the likeliest of a few sorts of attack on the inhibitor. For each, the precursor was lowered into the layer from up to 32 starts, held with its bonds half made, and annealed. The lowest structures were climbed to saddles, or scanned along those bonds. Where the top was low, the precursor was also drawn back out by stages, to look for a higher point on its way in. DFT then converged the best path's top and its products, but didn't follow the path between them. A saddle has a negative curvature in DFT along the reacting bonds, and may have soft unstable motions besides. Where none was reached, the top is a structure that springs held, without the springs' energy, which can lie above or below the true saddle. Where the way in has a top too, the values are for the one whose free energy at 500 K is estimated to be higher, and each rate takes whichever is higher by its own method and temperature. A second learned potential also annealed some of the best structures, and its structure is used where DFT found that clearly lower. A lower pose or path, or another reaction altogether, may exist.", "states": "All of these are r²SCAN+rVV10's, unless a key names another method. An atom's number is its place in the cell, and a bonded neighbour is any atom within about 1.3 times the sum of the covalent radii, which at a saddle can be a mere contact. Energies count from the surface before the step, with any arriving gas far away. Atoms' moments are Hirshfeld's. A slab's gap and edges are those of the whole thin slab at its k-points, surface states and underside included, so they aren't the material's own. The dipole is the whole cell's, and is positive where its positive end is on top. The room above a site is the mean distance to the inhibitors' nearest heavy atom from points 1.5, 3 and 4.5 Å above it, each counted up to 6 Å. Positions are those of the precursor and the atoms that hold it, with the vacuum along +z.", "rates": "Rates are by transition-state theory, from each named method's energies on r²SCAN+rVV10's structures, with a value for each temperature. The spread is the range of the methods' logarithms. rev-vdW-DF2 and optB88-vdW are close kin, so their agreement shows little. Gases are ideal, with their translation, rigid rotation, symmetry number and spin. Vibrations from the clean face are r²SCAN+rVV10's harmonic ones for the same sort of state without the inhibitor, so they leave out any entropy that crowding takes. Estimated vibrations come from a rule of ours, which turns a gas's rigid motions into soft vibrations and is fitted to calculated ones, so their prefactors are only typical ones. On 919 calculated states, most of them outside that fit, it misses the free energy's thermal part by 12% on average (about 13-fold in a rate at 280 °C), and by far more with bulky ligands, so it's shifted to match a like calculated state where there is one. For a bulky precursor that is bonded or reacting on an insulator's layer, that shift instead comes from fits of ours to how tightly its structure is held, made on about 4,000 calculated states. With each face left out in turn, they miss those states' thermal part by 5% on average (about threefold in a rate at 250 °C). They're less sure in the most crowded states, and at a top that is no saddle. Every site is taken to cover 0.2 nm², to match the calculated one, to ignore its neighbours and to trap each molecule that strikes it while it's empty. Desorption follows from that by detailed balance. “At once” marks a constant over kT/h, about 10¹³ s⁻¹, where this theory fails and no spread is given. A reaction's rate is how fast an unreacted site is converted for good, if that were its only reaction. A product can fall back until its by-product leaves, or until a further step uses it up, which is assumed to take a second. Only the time that a site spends unreacted is counted, so a rate can exceed that step's. The rate includes the wait for a molecule, so it can't exceed the collisions, and methods that all reach that limit may still differ on the barrier. Tunnelling, other conformers and a weakly bound molecule's free gliding are left out, so the spread isn't the whole error. These are single steps on an ideal face, and not rates of growth."}, "known_errors": ["This method's transition states missed our check against measurements: r²SCAN+rVV10 put 18 of 19, mostly of small molecules on silicon and metals, lower against the gas than experiments do, and was off by 0.38 eV on average (76% of their mean size, or 3.7 decades in a rate at 250 °C), and rev-vdW-DF2 by 0.30 eV (59%). A second check judged r²SCAN+rVV10's mean errors by pass marks that we fixed beforehand. Its measurements are mostly of small molecules, and its desorptions mostly of weakly bound ones, near 200 K. The 55 free-energy barriers to desorption from metals were 22% off, mostly too high, which passes, but is no better than guessing one value for all (rev-vdW-DF2 was 30% off, mostly too low, and misses). Without Au and Ag r²SCAN+rVV10's error is 32%, which would miss. The 31 on bare oxides and graphite were 18% off, which passes (rev-vdW-DF2 was 29% off, and misses). The 20 prefactors of desorption were 1.5 decades off, mostly too high, which only just passes, but is no better than guessing one value for all. The 16 free-energy barriers to a first reaction on metals were 26% off, mostly too low, which misses (rev-vdW-DF2 was 26% off, mostly too low, and misses). The 14 free-energy barriers to a layer's decomposition on metals were 51% off, mostly too high, which misses, and is no better than guessing one value for all (rev-vdW-DF2 was 50% off, and misses). The worst was four times too high, in a perfect layer that left its fragments no free site, and 3 more layers gave no value. The 10 chances that a precursor reacts at a collision were 4.2 decades off, too high in 8, which misses, and is no better than guessing one value for all (rev-vdW-DF2 was 4.0 decades off, too high in 8, and misses). About half of those references are our estimates from the dose that saturates a face, whereas the calculation is for its best site. The 12 chances that H₂ or CH₄ reacts at a collision with a metal were 1.6 decades off, too high in 12, which passes (rev-vdW-DF2 was 1.0 decades off, too high in 10, and passes). The 43 full layers' densities were 27% off, which misses. On metals the outcome was right for 42 of 43 molecules that react on heating, and 18 of 27 that leave whole, which misses. Another 5 of its slowest cases hadn't ended. No rate was checked for a precursor of Mo, Ru or Hf, on a native oxide, or for any precursor on a layer.", "The layer is one packing in a small periodic cell, on an ideal slab, and a missing molecule repeats in every cell. A real layer has a range of gaps, and boundaries and dirt, and can spread aside to make room. A co-reactant can also change it, as by hydrolysing a silane's remaining ligands. So these numbers don't say whether a real film grows. No barrier in a layer has been checked against a measurement.", "Forty cases on layers were searched again, from another seed and with twice the effort. In r²SCAN+rVV10, 76 bound states moved by 0.06 eV on average (5% of the binding), and three were lower by 0.2 to 0.9 eV. 126 reactions' tops moved by 0.15 eV (13% of their mean distance from the gas's level): 12 were lower by 0.2 to 1.3 eV, and 14 higher by 0.2 to 1.0. So the fastest rate at 250 °C moved over a hundredfold on 17 of 75 faces. Both searches share their potentials and their rules for sites, and can miss the same path.", "Outside the rates, energies are electronic ones, extrapolated to no smearing, with no zero-point, thermal or entropy terms and no spin–orbit coupling. They hold for this slab and coverage, and the slab's size wasn't varied for this case.", "These are calculated steps on ideal slabs, and no forecast of whether or where a film grows, even where the methods agree. A rule that we built on such steps called 22 of 50 published cases of selective deposition rightly (44%), where always saying “no selectivity” gets 25.", "The SiO₂ slab isn't in its lowest form. The values here count from the slab as it was prepared, unless they say otherwise."], "doubts": ["This is one patch of 1.5 nm² of one glass, whose sites differ from each other and from other patches'. It has strained small rings, and hollows about 5 Å deep."], "on_the_full_layer": {"the_layer_alone": {"room_above_the_roomiest_site_Å": 3.2, "gap_eV": {"r²SCAN+rVV10": 5.7, "HSE06-D3(BJ)": 6.59}, "band_edges_from_the_vacuum_eV": {"r²SCAN+rVV10": {"highest_filled": -6.93, "lowest_empty": -1.22}, "HSE06-D3(BJ)": {"highest_filled": -7.57, "lowest_empty": -0.97}}, "dipole_e_Å": 0.06}, "binding": {"value": {"quantity": "adsorption energy of the whole precursor, which is negative where it binds", "eV": {"r²SCAN+rVV10": -0.63, "HSE06-D3(BJ)": -0.67, "optB88-vdW": -0.91, "rev-vdW-DF2": -0.55}, "agreement": "The slab's 4 methods with dispersion agree on the sign, and span 0.36 eV, or 57% of r²SCAN+rVV10's value."}, "held_by": "no bond or hydrogen bond, going by distances", "shortest_distances_Å": {"its O to an inhibitor's H": 2.5}, "height_of_its_Co_above_the_undisturbed_layer's_highest_heavy_atom_Å": 1.9, "bader_charge_of_the_bound_molecule_e": -0.02}, "reactions": [{"sort": "loss of its CO to the gas", "equation": "CCTBA → Co₂(CO)₅(C₆H₁₀)* + CO"}, {"sort": "addition of the face's O–H to its C₆H₁₀ ligand and its Co2", "equation": "O–H* + CCTBA → O–Co₂(CO)₆(C₆H₁₀·H)*"}], "not_searched": ["No attack on the inhibitor was searched, since none of the usual sorts suits it and this precursor."], "rates": {"celsius": [150, 250, 350], "gas_pressure_Pa": 10, "log10_collisions_with_a_site_per_second": [4.1, 4.1, 4.0], "the_whole_molecule": {"vibrations": "estimated", "entropy_of_adsorption_J_per_mol_K_at_250_C_and_1_bar": -212, "desorption": {"log10_rate_constant_per_second": {"r²SCAN+rVV10": [12.7, "at once", "at once"], "rev-vdW-DF2": ["at once", "at once", "at once"], "optB88-vdW": [9.4, 11.2, 12.5], "HSE06-D3(BJ)": [12.2, "at once", "at once"]}}, "log10_share_of_sites_taken_if_it_did_not_react": {"r²SCAN+rVV10": [-8.6, -9.8, -10.6], "rev-vdW-DF2": [-9.6, -10.7, -11.4], "optB88-vdW": [-5.3, -7.2, -8.4], "HSE06-D3(BJ)": [-8.1, -9.4, -10.3], "spread": [4.3, 3.5, 3.0]}}, "reactions": [{"equation": "CCTBA → Co₂(CO)₅(C₆H₁₀)* + CO"}, {"equation": "O–H* + CCTBA → O–Co₂(CO)₆(C₆H₁₀·H)*"}]}}, "on_the_layer_with_one_molecule_missing": {"the_layer_alone": {"room_above_the_roomiest_site_Å": 4.3, "gap_eV": {"r²SCAN+rVV10": 5.64, "HSE06-D3(BJ)": 6.53}, "band_edges_from_the_vacuum_eV": {"r²SCAN+rVV10": {"highest_filled": -7.07, "lowest_empty": -1.43}, "HSE06-D3(BJ)": {"highest_filled": -7.71, "lowest_empty": -1.18}}, "dipole_e_Å": -0.1}, "binding": {"value": {"quantity": "adsorption energy of the whole precursor, which is negative where it binds", "eV": {"r²SCAN+rVV10": -0.85, "HSE06-D3(BJ)": -0.94, "optB88-vdW": -1.18, "rev-vdW-DF2": -0.79, "ωB97M-V": -0.94}, "agreement": "The slab's 5 methods with dispersion agree on the sign, and span 0.39 eV, or 46% of r²SCAN+rVV10's value."}, "held_by": "no bond or hydrogen bond, going by distances", "shortest_distances_Å": {"its H to the face's O": 2.47}, "height_of_its_Co_above_the_undisturbed_layer's_highest_heavy_atom_Å": 2.1, "bader_charge_of_the_bound_molecule_e": -0.02, "notes": ["In ωB97M-V the atoms' moments differ much from r²SCAN+rVV10's in the bound precursor and the free precursor."]}, "reactions": [{"sort": "loss of its CO to the gas", "equation": "CCTBA → Co₂(CO)₅(C₆H₁₀)* + CO"}, {"sort": "addition of the face's O–H to its C₆H₁₀ ligand and its Co2", "equation": "O–H* + CCTBA → O–Co₂(CO)₆(C₆H₁₀·H)*", "outcome": "Its products lie above any top that was found, so it rises to them.", "values": [{"quantity": "reaction energy with all the products on the surface, from the layer and the gas apart", "eV": {"r²SCAN+rVV10": 1.02, "HSE06-D3(BJ)": 1.04, "optB88-vdW": 0.74, "rev-vdW-DF2": 1.27, "ωB97M-V": 0.74}, "agreement": "The slab's 5 methods with dispersion agree on the sign, and span 0.53 eV, or 52% of r²SCAN+rVV10's value."}], "notes": ["HSE06-D3(BJ)'s values are less sure, since the program warned of the reaction's top and the products on the surface (dispersion reference change).", "In HSE06-D3(BJ) the atoms' moments differ much from r²SCAN+rVV10's in the reaction's top.", "In ωB97M-V the atoms' moments differ much from r²SCAN+rVV10's in the reaction's top and the free precursor."], "states": [{"state": "the products on the surface", "energy_eV": 1.02, "lengths_Å": {"H98–C143": 1.07, "Co144–O97": 2.06, "O97–H98": 2.55, "Co144–C143": 2.68}, "height_of_its_Co_above_the_undisturbed_layer's_highest_heavy_atom_Å": 0.1, "bonded_neighbours_Å": {"O97": "Si79 1.59, Co144 2.06", "H98": "C143 1.07", "C143": "H98 1.07, H167 1.09, C142 1.38, Co151 2.14", "Co144": "C149 1.75, C145 1.78, C147 1.83, C142 1.95, O97 2.06, Co151 2.55"}, "bader_charges_e": {"O97": -1.51, "H98": 0.09, "C143": -0.1, "Co144": 0.9}, "gap_eV": {"r²SCAN+rVV10": 2.13, "HSE06-D3(BJ)": 3.32}, "dipole_e_Å": 0.37}]}], "not_searched": ["No attack on the inhibitor was searched, since none of the usual sorts suits it and this precursor."], "rates": {"celsius": [150, 250, 350], "gas_pressure_Pa": 10, "log10_collisions_with_a_site_per_second": [4.1, 4.1, 4.0], "the_whole_molecule": {"vibrations": "estimated", "entropy_of_adsorption_J_per_mol_K_at_250_C_and_1_bar": -212, "desorption": {"log10_prefactor_per_second_at_250_C": 18.9, "arrhenius_activation_energy_eV_at_250_C": {"r²SCAN+rVV10": 0.74, "rev-vdW-DF2": 0.67, "optB88-vdW": 1.07, "HSE06-D3(BJ)": 0.83, "ωB97M-V": 0.83}, "log10_rate_constant_per_second": {"r²SCAN+rVV10": [10.1, 11.8, 12.9], "rev-vdW-DF2": [10.9, 12.4, "at once"], "optB88-vdW": [6.1, 8.6, 10.2], "HSE06-D3(BJ)": [9.0, 10.9, 12.2], "ωB97M-V": [9.1, 11.0, 12.2], "spread": [4.8, 3.8, null]}}, "log10_share_of_sites_taken_if_it_did_not_react": {"r²SCAN+rVV10": [-6.0, -7.7, -8.9], "rev-vdW-DF2": [-6.7, -8.3, -9.4], "optB88-vdW": [-2.0, -4.5, -6.2], "HSE06-D3(BJ)": [-4.9, -6.8, -8.1], "ωB97M-V": [-4.9, -6.9, -8.2], "spread": [4.7, 3.8, 3.2]}}, "reactions": [{"equation": "CCTBA → Co₂(CO)₅(C₆H₁₀)* + CO"}, {"equation": "O–H* + CCTBA → O–Co₂(CO)₆(C₆H₁₀·H)*", "note": "Its energy rises all the way to its products, with no transition state. By r²SCAN+rVV10 at 150 °C its product mostly falls back, so its rate rests on the assumed further step, and would be higher if that is quicker.", "vibrations": "estimated", "log10_rate_per_site_per_second_if_it_were_the_only_reaction": {"r²SCAN+rVV10": [-29.6, -27.0, -25.3], "rev-vdW-DF2": [-32.5, -29.4, -27.3], "optB88-vdW": [-26.2, -24.4, -23.1], "HSE06-D3(BJ)": [-29.8, -27.2, -25.4], "ωB97M-V": [-26.2, -24.3, -23.0], "spread": [6.3, 5.1, 4.3]}}]}}, "run_times": ["annealing of the layer with the learned potential PET-MAD and D3(BJ), 2 runs (137 to 149 atoms): 374 to 556 s each on 16 vCPUs (AMD EPYC).", "search for the precursor's poses on the layer with the learned potential PET-MAD and D3(BJ), 2 runs (167 to 179 atoms): 889 to 974 s each on 16 vCPUs (Intel Xeon).", "search for the precursor's reaction in the layer with the learned potential PET-MAD and D3(BJ), 4 runs (167 to 179 atoms): 2,416 to 3,643 s each on 16 vCPUs (AMD EPYC, Intel Xeon).", "r²SCAN+rVV10 relaxation of a molecule in the DFT code, with the learned potential PET-MAD choosing the steps (30 atoms): 45 s on 16 vCPUs (AMD EPYC).", "r²SCAN+rVV10 single point of a molecule in the DFT code, with a search for lower electronic states (30 atoms): 85 s on 16 vCPUs (AMD EPYC).", "r²SCAN+rVV10 relaxation, with the learned potential PET-MAD choosing the steps, 15 runs (137 to 179 atoms): 31 to 308 s each on 16 vCPUs (AMD EPYC, Intel Xeon).", "anneals by molecular dynamics, and relaxations with a learned potential, and not DFT, 5 runs (167 to 179 atoms): 117 to 200 s each on one shared H100.", "r²SCAN+rVV10 single point, with a search for lower electronic states, 11 runs (137 to 179 atoms): 89 to 461 s each on 16 vCPUs (AMD EPYC, Intel Xeon).", "r²SCAN+rVV10 held relaxation, with the learned potential PET-MAD choosing the steps, 4 runs (167 to 179 atoms): 91 to 292 s each on 16 vCPUs (AMD EPYC).", "rev-vdW-DF2 single point, with a search for lower electronic states, 2 runs (137 to 149 atoms): 45 to 58 s each on 16 vCPUs (AMD EPYC).", "optB88-vdW single point, with a search for lower electronic states, 2 runs (137 to 149 atoms): 54 to 61 s each on 16 vCPUs (AMD EPYC).", "HSE06-D3(BJ) single point, with a search for lower electronic states, 2 runs (137 to 149 atoms): 21 to 22 s each on one H200.", "rev-vdW-DF2 single point of a molecule in the DFT code, with a search for lower electronic states (30 atoms): 55 s on 16 vCPUs (Intel Xeon).", "optB88-vdW single point of a molecule in the DFT code, with a search for lower electronic states (30 atoms): 40 s on 16 vCPUs (Intel Xeon).", "HSE06-D3(BJ) single point of a molecule in the DFT code, with a search for lower electronic states (30 atoms): 585 s on 16 vCPUs (Intel Xeon).", "rev-vdW-DF2 single points on 3 structures in the DFT code, with a search for lower electronic states (179 atoms): 307 s on 16 vCPUs (AMD EPYC).", "optB88-vdW single points on 3 structures in the DFT code, with a search for lower electronic states (179 atoms): 355 s on 16 vCPUs (AMD EPYC).", "HSE06-D3(BJ) single points on 3 structures in the DFT code, with a search for lower electronic states (179 atoms): 7,438 s on 16 vCPUs (Intel Xeon).", "r²SCAN+rVV10 search for a saddle in the DFT code, with the learned potential PET-MAD choosing the steps, 2 runs (167 atoms): 1,730 to 1,747 s each on 16 vCPUs (Intel Xeon).", "r²SCAN+rVV10 relaxation of a molecule in the DFT code, with the learned potential PET-MAD choosing the steps (2 atoms): 14 s on 8 vCPUs (AMD EPYC).", "r²SCAN+rVV10 single point of a molecule in the DFT code, with a search for lower electronic states (2 atoms): 18 s on 8 vCPUs (AMD EPYC).", "ωB97M-V single point, with a search for lower electronic states (137 atoms): 30 s on one H100.", "ωB97M-V single point of a molecule in the DFT code, with a search for lower electronic states (30 atoms): 1,501 s on 16 vCPUs (Intel Xeon).", "rev-vdW-DF2 single point of a molecule in the DFT code, with a search for lower electronic states (2 atoms): 12 s on 8 vCPUs (AMD EPYC).", "optB88-vdW single point of a molecule in the DFT code, with a search for lower electronic states (2 atoms): 10 s on 8 vCPUs (AMD EPYC).", "HSE06-D3(BJ) single point of a molecule in the DFT code, with a search for lower electronic states (2 atoms): 11 s on 8 vCPUs (AMD EPYC).", "ωB97M-V single point of a molecule in the DFT code, with a search for lower electronic states (2 atoms): 28 s on 8 vCPUs (AMD EPYC).", "rev-vdW-DF2 single points on 6 structures in the DFT code, with a search for lower electronic states (167 atoms): 619 s on 16 vCPUs (Intel Xeon).", "optB88-vdW single points on 6 structures in the DFT code, with a search for lower electronic states (167 atoms): 1,021 s on 16 vCPUs (Intel Xeon).", "HSE06-D3(BJ) single points on 6 structures in the DFT code, with a search for lower electronic states (167 atoms): 6,430 s on 16 vCPUs (AMD EPYC).", "a run of the DFT code that needed more memory (167 atoms): 1,831 s on 16 vCPUs (AMD EPYC).", "ωB97M-V single points on 6 structures in the DFT code, with a search for lower electronic states (167 atoms): 32,391 s on 32 vCPUs (Intel Xeon)."]}